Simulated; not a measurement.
{"formula": "Mn2FeSi", "space_group": "I4/mmm", "property": "magnetocrystalline anisotropy and orbital moments", "method": {"name": "r²SCAN with spin–orbit coupling, in the projected form, by second variation, summed by tetrahedra, without the spins' canting", "program": "dft", "known_error": "On 20 ferromagnetic metals in our tests, given their measured structures and orders, it had the measured easy direction for 16 and the anisotropy constant within a factor of two for 10, but another order can reverse its sign. r²SCAN has no unique form for spins that can tilt. On 60 random magnets with small cells, in the DFT code but with smearing, older PAW data and coarser k-meshes, the spin–orbit part in its multicollinear form, which we trust less, differed from the projected form's by a median of 21%, and had the other sign for 6."}, "notes": ["These values belong to the calculated collinear order, which may well not be the real one, and another order would have others.", "The anisotropy is for 0 K, and includes the dipolar energy. We haven't tested the orbital moments against measurements.", "The remaining notes are on the crystal's structure and ground state.", "r²SCAN puts the magnetic metals Cr, Fe and Co too low in energy beside many of their compounds, so one that has been made can seem unstable, most of all where that element is among its competing phases.", "r²SCAN can give a metal moments that are too large, or that the real one lacks, and can choose the wrong order.", "r²SCAN's large moments on Mn made several metals' volumes over 5% too large in our tests."], "structure": {"cell": {"a": 4.1, "c": 11.547}, "sites": [["Mn", "4c", 0, 0.5, 0], ["Mn", "4e", 0, 0, 0.1279], ["Fe", "4d", 0, 0.5, 0.25], ["Si", "4e", 0, 0, 0.3523]], "relaxed_in": "r²SCAN", "starting_structure": "a calculated one from the Alexandria database"}, "values": {"anisotropy_constant_MJ_per_m3": -0.69, "anisotropy_energy_meV_per_magnetic_atom": -0.07, "easy_plane_at_right_angles_to": "c", "direction_is_clear_of_the_k_point_error": true, "field_that_turns_it_out_of_the_plane_T": 5.6, "spin_magnetisation_T": 0.31, "orbital_moments_μB": {"spins along c": {"Mn1": 0.018, "Mn2": 0.01, "Fe": 0.024, "Si": 0.002}, "spins along a": {"Mn1": 0.01, "Mn2": 0.012, "Fe": 0.03, "Si": 0.0}}}, "ground_state": {"method": "r²SCAN", "program": "dft", "energy_above_hull_meV_per_atom": 47, "magnetic_order": "ferrimagnetic"}, "notes_on_the_results": {"notes": ["In the calculated order, spins are parallel out to 2.49 Å, and opposed in all of the Mn1–Mn2 pairs at 2.53 Å and in all of the Fe–Mn1 pairs at 2.89 Å. An element's sites are numbered as they come in the structure. The real crystal's pattern can be another.", "Spin–orbit coupling is added to the collinear state by second variation. In r²SCAN the spin moments within atomic spheres are Mn1 −3.35, Mn2 3.01, Fe 1.65 μB. The magnetic atoms are taken to be those of Mn1, Mn2 and Fe.", "The spins lie in the plane at right angles to c. Along c they cost 0.070 meV per magnetic atom more, so K = −0.69 MJ/m³, to within about 0.01 from the k-points and how they are summed.", "In meV per magnetic atom, the energy along a less that along c is made of −0.013 from spin–orbit coupling in second variation with smearing, +0.001 from removing the smearing and −0.058 from the dipolar fields between the atoms (without a sample's shape). Half the change in each element's spin–orbit energy is Mn +0.020, Fe −0.032, Si −0.001. That splits what two elements cause together equally between them, and would add up to the first part if second order were exact.", "Orbital moments are means over a site's atoms, projected on orthogonalised (Löwdin) atomic orbitals, in second variation, and positive where parallel to the atom's spin.", "As a magnet it has no easy axis, and so no magnetic hardness.", "The dipolar part is summed over the spin density of the run without spin–orbit coupling. It leaves out each atom's field on itself, taking an atom to be all the points that lie nearest to it. With touching spheres as the atoms, it would be −0.057 meV per magnetic atom, in place of −0.058.", "In its projected form, r²SCAN sees the spin density only along the direction that is being tested, so a tilt of the spins away from that direction has no exchange field. Symmetry lets the spins cant when they lie along some of these directions. The projected form leaves out the energy of that canting, which can exceed the whole anisotropy, and reverse its sign.", "The finest k-mesh has 4,096 points. The directions' energies are summed on it by tetrahedra, which have no smearing but converge more slowly with the k-mesh. The density, the spin and orbital moments and the elements' shares have a Gaussian smearing of 0.1 eV. The PAW data and the cutoff, of 561 eV, are the defaults of the DFT code."]}, "run_times": {"this_property": ["r²SCAN single point (8 atoms, 512 k-points, spin-polarised): 13 s on 4 vCPUs (Intel Xeon).", "NumPy and SciPy, dipolar sum over the spin density: 2 s on 4 vCPUs (Intel Xeon).", "r²SCAN single point with force-theorem magnetic anisotropy, continued from the converged state, 2 runs (8 atoms, 512 k-points, spin-polarised): 32 s and 1.8 min (4,096-point k-mesh for the non-self-consistent bands) on 4 vCPUs (Intel Xeon).", "Together these used 10 vCPU-minutes."]}}